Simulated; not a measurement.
{"formula": "NiB2O4", "space_group": "I-42d", "property": "a calculation that gave no result", "of": {"calculation": "magnetocrystalline anisotropy", "settings": {"functional": "r2SCAN", "self-consistent": false}}, "method": {"name": "magnetocrystalline anisotropy, for the crystal as relaxed in r²SCAN+U (U = 2.4 eV on Ni)", "program": "dft"}, "notes": ["The remaining notes are on the crystal's structure and ground state.", "In our tests on oxides of divalent Mn or Ni, the gap in r²SCAN with a U was mostly too narrow, by up to 1.8 eV.", "r²SCAN+U can choose the wrong magnetic order, or give one to a crystal that really has none."], "caution": "The crystal's structure or ground state is in some doubt; see the notes after the results.", "structure": {"cell": {"a": 11.58, "c": 5.653}, "sites": [["Ni", "4a", 0, 0, 0], ["Ni", "8d", 0.418, 0.25, 0.125], ["B", "8d", 0.9994, 0.25, 0.125], ["B", "16e", 0.1486, 0.6851, 0.4468], ["O", "8d", 0.2508, 0.25, 0.125], ["O", "8d", 0.5859, 0.25, 0.125], ["O", "16e", 0.0696, 0.6604, 0.2462], ["O", "16e", 0.0732, 0.1861, 0.2945]], "relaxed_in": "r²SCAN+U (U = 2.4 eV on Ni)", "starting_structure": "a calculated one from the Open Quantum Materials Database"}, "ground_state": {"method": "r²SCAN+U", "program": "dft", "energy_above_hull_meV_per_atom": 31, "magnetic_order": "ferrimagnetic", "kind_of_order_is_decided_in_this_method": false}, "notes_on_the_results": {"notes": ["The anisotropy is not settled, since in r²SCAN the moments shrink to 1.64 μB or less, from 1.70 in the ground state.", "The remaining notes are on the crystal's structure and ground state.", "The crystal lies 31 meV per atom above another structure of this formula, a measured one (COD 1510786) in space group C2/c.", "The magnetic order is undecided, since the lowest states are too close to rank with confidence.", "The gap depends on the order: in r²SCAN+U and on the same k-points, another state, with opposed spins and no net moment, has a gap that is 0.23 eV wider."]}, "run_times": {"this_calculation": ["r²SCAN single point with force-theorem magnetic anisotropy, stopped by an error, 2 runs (42 atoms, 24 k-points, spin-polarised): 2.2 to 3.3 min each on 16 vCPUs (AMD EPYC).", "r²SCAN single point (42 atoms, 24 k-points, spin-polarised): 3.0 min on 4 vCPUs (AMD EPYC).", "r²SCAN single point (42 atoms, 45 k-points, spin-polarised): 62 s on 16 vCPUs (AMD EPYC).", "Together these used 2.0 vCPU-hours."]}}